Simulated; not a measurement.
{"material": "amorphous Mo₄₄B₂₆Zn₁₈Al₁₂", "family": "amorphous metals", "design": {"base": "Mo", "second": "B", "second_percent": 26, "third": "Zn", "third_percent": 18, "fourth": "Al", "fourth_percent": 12}, "nominal_atomic_percent": {"Al": 12.0, "B": 26.0, "Mo": 44.0, "Zn": 18.0}, "method": "The learned potential PET-MAD-S 1.6 cooled 6 melts of about 100 atoms (starting temperature 3400 to 3600 K) at 93 to 99 K/ps, with its pressure corrected to DFT's, to 45% of their starting temperature, and then to 300 K in a few ps. r²SCAN then relaxed each glass's atoms and volume at 0 K. So fast a quench leaves more disorder than a real glass has, and the composition may really crystallise or unmix. VASP then calculated the cells in r²SCAN at one k-point, without spin. A cell counts as relaxed if no force is over 0.15 eV/Å. A learned potential proposes how the ions follow a strain, and directions in which it slides are pinned. That can leave one cell's modulus a fifth too high. The moduli are Voigt's averages, an upper bound. Neighbours are counted within the mean of their solid-angle shells (but within 0.4 Å of the sum of their covalent radii for a pair of B or P with B, Si, P or Ge), and their means are over the atoms. The mean bond length averages each kind of bond's median. In the list of neighbours alone, the pairs of Al and Mo with any metal are instead counted up to the first minimum in each pair's radial distribution function, pooled over our metallic glasses: 3.44 Å for Al–Al, 3.62 Å for Al–Mo, 3.62 Å for Al–Zn, 3.76 Å for Mo–Mo and 3.48 Å for Mo–Zn. For Al–Zn the pool was too small, and the cutoff is about 1.31 times the sum of the metallic radii. Those minima are broad, and cutoffs that were 0.1 Å shorter would lower the count around Al by 3% and Mo by 2%. The longest of those pairs needn't touch. The solid-angle shells leave out a large atom's furthest neighbours, so the mean coordination number is under this list's average of 12.5, and the mean bond length is shorter than it would be over this list's pairs. Counts up to those minima weren't in the check against measurements. The formation energy is from the elements' crystals and molecules, whose runs had their own cutoff and k-meshes, with no correction.", "check_against_measurements": {"summary": "Against measurements on amorphous metals, this method's mean error, and its root-mean-square error in a change, were: density 3% high and 9% (31 cases); Young's modulus 9% low and 17% (58 cases, and 2 with no value). Over amorphous materials of all sorts, they were 1% high and 2% for 50 bond lengths, and 1% high and 13% for 53 coordination numbers. No formation energy or thermal conductivity was compared. Magnetisations were compared almost only for alloys rich in Fe, Co and Ni. The spins start parallel, so a dilute alloy can keep a moment here and really be no ferromagnet, as Co₄₅Y₅₅ did, with 0.12 T.", "properties": {"density": {"bar": "missed, with an error in a change of 9%, against a bar of 5.5% and 80% for predicting no change", "least_change_taken_as_resolved": "10%"}, "Young's modulus": {"bar": "missed, with an error in a change of 17% (20% among films), against a bar of 11% and 81% for predicting no change", "least_change_taken_as_resolved": "22%"}}}, "density_g_per_cm3": {"mean": 7.669, "standard_error": 0.022, "cells": 6}, "youngs_modulus_gpa": null, "mean_coordination": {"mean": 11.55, "standard_error": 0.1, "cells": 6}, "mean_bond_length_angstrom": {"mean": 2.621, "standard_error": 0.005, "cells": 6}, "formation_energy_ev_per_atom": {"mean": 0.009, "standard_error": 0.005, "cells": 6}, "reuss_lower_bound_on_youngs_modulus_gpa": null, "neighbours": {"Al": {"Al": {"number": 1.778, "median_distance_angstrom": 2.81}, "B": {"number": 1.444, "median_distance_angstrom": 2.36}, "Mo": {"number": 6.667, "median_distance_angstrom": 2.784}, "Zn": {"number": 2.944, "median_distance_angstrom": 2.75}}, "B": {"Al": {"number": 0.667, "median_distance_angstrom": 2.36}, "B": {"number": 1.192, "median_distance_angstrom": 1.793}, "Mo": {"number": 5.833, "median_distance_angstrom": 2.333}, "Zn": {"number": 0.84, "median_distance_angstrom": 2.384}}, "Mo": {"Al": {"number": 1.818, "median_distance_angstrom": 2.784}, "B": {"number": 3.447, "median_distance_angstrom": 2.333}, "Mo": {"number": 7.152, "median_distance_angstrom": 2.952}, "Zn": {"number": 2.386, "median_distance_angstrom": 2.8}}, "Zn": {"Al": {"number": 1.963, "median_distance_angstrom": 2.75}, "B": {"number": 1.213, "median_distance_angstrom": 2.384}, "Mo": {"number": 5.833, "median_distance_angstrom": 2.8}, "Zn": {"number": 3.111, "median_distance_angstrom": 2.637}}}, "notes_on_the_results": {"why_null": "Values of youngs_modulus_gpa and reuss_lower_bound_on_youngs_modulus_gpa that aren't known to be sound are left out.", "remarks": ["Cell 6 gave no elastic constants. The learned potential, which proposes the ions' moves, kept sliding into other minima."]}, "run_times": ["melt and quench on the learned potential PET-MAD-S 1.6 (with VASP's single points, to correct its pressure), 6 runs (100 atoms): 7,542 to 7,615 s each on 4 vCPUs (AMD EPYC).", "r²SCAN relaxation in VASP, 6 runs (100 atoms): 1,306 to 3,121 s each on 16 vCPUs (AMD EPYC).", "r²SCAN elastic constants in VASP, 5 runs (100 atoms): 1,366 to 1,914 s each on 16 vCPUs (AMD EPYC, Intel Xeon).", "r²SCAN elastic constants in VASP, with no result: 582 s on 16 vCPUs (AMD EPYC)."]}